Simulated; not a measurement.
{"formula": "ZnAl4", "space_group": "R-3m", "property": "electric field gradients and quadrupole couplings", "method": {"name": "r²SCAN", "program": "dft", "known_error": "In our tests on 74 crystals, 83 quadrupole couplings of various elements lay typically 10% from the measured ones, and within 25% four times in five, though small ones can be far off."}, "notes": ["The gradients are for atoms at rest. Vzz is the tensor's principal value of largest size. A coupling is the size of eQVzz/h, for the isotope's tabulated quadrupole moment Q (Stone, IAEA, INDC(NDS)-0833, 2021). A site's number counts its element's sites in the structure's order."], "caution": "Some of these results are doubtful; see the notes after them.", "values": {"sites": {"Zn": {"Vzz_1e21_V_per_m2": -2.18, "asymmetry": 0.0, "isotope": "67Zn", "quadrupole_coupling_size_MHz": 6.43, "highest_NQR_line_MHz": 1.93}, "Al1": {"Vzz_1e21_V_per_m2": 0.17, "asymmetry": 0.0, "Vzz_axis": "along c", "isotope": "27Al", "quadrupole_coupling_size_MHz": 0.601, "highest_NQR_line_MHz": 0.18}, "Al2": {"Vzz_1e21_V_per_m2": 0.2, "asymmetry": 0.0, "Vzz_axis": "along c", "isotope": "27Al", "quadrupole_coupling_size_MHz": 0.714, "highest_NQR_line_MHz": 0.214}}}, "structure": {"cell": {"a": 2.816, "c": 34.231}, "sites": [["Zn", "3a", 0, 0, 0], ["Al", "6c", 0, 0, 0.2006], ["Al", "6c", 0, 0, 0.3985]], "relaxed_in": "r²SCAN", "starting_structure": "a calculated one from the Alexandria database"}, "ground_state": {"method": "r²SCAN", "program": "dft", "energy_above_hull_meV_per_atom": 17, "magnetic_order": "none"}, "notes_on_the_results": {"notes": ["At Al1, a coarser mesh of k-points changes the gradient by 9%.", "At Al2, a coarser mesh of k-points changes the gradient by 8%.", "By Löwdin's projections, Al1's p orbital along the axis of Vzz holds 0.68 electrons, and the two across it 0.69 each on average; Al2's p orbital along the axis of Vzz holds 0.90 electrons, and the two across it 0.73 each on average. These counts move charge from anions to cations, so they compare only between sites with like neighbours, and to about 0.03 electron. In our tests an imbalance of under 0.2 electron followed the gradient poorly.", "At Zn, a coarser mesh of k-points may change the gradient by up to a quarter, or by 0.04 × 10²¹ V/m² where it is small."]}, "run_times": {"this_property": ["r²SCAN single point with electric field gradients (5 atoms, 5,400 k-points): 7 s on 16 vCPUs (AMD EPYC).", "r²SCAN single point with electric field gradients (5 atoms, 2,704 k-points): 13 s on 4 vCPUs (AMD EPYC).", "r²SCAN single point (5 atoms, 1,323 k-points): 9 s on 4 vCPUs (AMD EPYC).", "Together these used 3.3 vCPU-minutes."]}}